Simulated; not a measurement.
{"formula": "CeCrGe3", "space_group": "P6_3/mmc", "property": "optical response and colour of a metal", "method": {"name": "r²SCAN", "program": "dft", "known_error": "In our tests on 21 metals, its reflectance near 633 nm missed the measured one by 4 percentage points in the median, but by 19 to 28 in copper, TiN and AuAl₂, and in an earlier test by 38 in VN."}, "notes": ["The spectrum is that of independent particles, without local fields or spin–orbit coupling. The free electrons' damping isn't calculated, but taken as 0.1 eV. The transitions between bands are smeared by 0.1 eV, and their lifetimes, which would smooth peaks and dips, are left out.", "A reflectance is a flat surface's at normal incidence, and the colour is that of its mirror reflection in daylight. They and ε are means over polarisations. The film is free-standing and has that mean ε, and the sunlight is AM1.5G. The sphere is far smaller than the wavelength, and a value for a range is a mean over photon energy.", "The lowest plasmon is taken as the first energy at which ε₁ rises through zero with an ε₂ under 2, or under 5 if that zero is sharp. The strongest peak of energy loss can lie far higher. Over 8 eV ε₁ often grazes zero, so the plasmon can be many eV wide, and another zero could have counted. Its energy hasn't been tested against measurement.", "The remaining notes are on the crystal's structure and ground state.", "r²SCAN leaves the 4f electron of trivalent Ce at the Fermi level, which can make an insulator a metal. A partly filled 4f shell has several states in r²SCAN, and a calculation can end in one that is up to 0.1 eV per atom above the lowest.", "r²SCAN can give a metal moments that are too large, or that the real one lacks, and can choose the wrong order."], "caution": "Some of these results are doubtful; see the notes after them.", "structure": {"cell": {"a": 6.151, "c": 5.874}, "sites": [["Ce", "2c", "1/3", "2/3", 0.25], ["Cr", "2a", 0, 0, 0], ["Ge", "6h", 0.8047, 0.6094, 0.25]], "relaxed_in": "r²SCAN", "starting_structure": "a measured one from the Crystallography Open Database"}, "values": {"unscreened_plasma_energy_of_free_electrons_eV": 1.78, "least_unscreened_plasma_energy_over_polarisations_eV": 1.11, "polarisation_of_plasmon_and_onset": "across c", "lowest_plasmon_eV": 15.82, "interband_onset_eV": null, "reflectance_percent": {"450 nm": 52, "550 nm": 53, "633 nm": 55, "650 nm": 55}, "permittivity_at_633_nm": {"ε1": 8.1, "ε2": 27}, "interband_ε2": {"0.5 eV": 40, "0.75 eV": 29, "1 eV": 24, "1.25 eV": 26, "1.5 eV": 27, "2 eV": 26, "3 eV": 20, "5 eV": 11}, "colour_CIELAB": {"L*": 78, "a*": 2, "b*": 2, "C*": 2}, "sunlight_absorbed_by_an_opaque_piece_percent": 46, "daylight_through_a_10_nm_film_percent": 19, "width_of_hyperbolic_range_eV": 0.0, "absorption_of_a_small_sphere_in_water_um2_per_um3": {"400 to 700 nm": 11, "700 to 1350 nm": 3.4}, "mean_interband_ε2_from_800_to_2500_nm": 28}, "ground_state": {"method": "r²SCAN", "program": "dft", "energy_above_hull_meV_per_atom": 0, "magnetic_order": "antiferromagnetic"}, "notes_on_the_results": {"notes": ["The free electrons' plasma energy is 1.78 eV (2.0 across c and 1.1 along c). The plasmon is given for light polarised across c, where the crystal conducts best. That polarisation's ε₁ first rises through zero at 0.21 eV, but with an ε₂ of 121 that is too damped to count as a plasmon. The lowest zero that is sharp, or has little loss, is the plasmon at 15.82 eV.", "For light polarised across c, the ε₂ of the transitions between bands is already over 1 at 0.3 eV, the lowest energy that is looked at, so no onset is given. A clear window, in which it stays under 1 just above the plasmon, is looked for only where the plasmon lies under 5 eV.", "The absorption of a small sphere of it in water has no strong, clear peak between 0.5 and 5 eV, but rises to 47 μm² per μm³ by 5 eV. The sphere's plasmon needs ε₁ near −3.5 and a small ε₂.", "From 2.94 eV to 3.31 eV, ε₁ is negative for one polarisation and positive for another, and that is the widest of several such stretches. But to count as hyperbolic it has to be larger in size than ε₂ in both, and no such range is 0.05 eV wide. Within that stretch it comes nearest at 3.12 eV, where ε is 1.5 + 20i across c and −1.2 + 16i along c.", "These are the figures of the magnetic order that is given, and can change much with that order. The plasma energy and colour can be far off if the moments are false. Correlation, which makes the electrons of a narrow f band heavier, is left out, so the real plasma energies are probably lower. Its magnetic order, with its orbitals, has less symmetry than the structure, and so adds to any difference between polarisations. Domains, or warmth, would average that part out. r²SCAN misplaces the f levels of Ce, so the transitions from or to them are unreliable.", "The remaining notes are on the crystal's structure and ground state.", "In its magnetic order, a distortion shifts atoms by up to 0.03 Å, which is averaged out in the structure that is given."]}, "run_times": {"this_property": ["r²SCAN single point with independent-particle optics (20 atoms, 288 k-points, 179 empty bands, spin-polarised): 96 min on 16 vCPUs (AMD EPYC)."]}}